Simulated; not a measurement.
{"formula": "InSe", "space_group": "C2/m", "property": "lattice thermal conductivity", "of": {"temperature_K": 600}, "method": {"name": "the phonons' Boltzmann equation with three-phonon, four-phonon and isotope scattering, and wave-like tunnelling between branches, on forces from r²SCAN+rVV10", "program": "The DFT code, phono3py 4.13 and FourPhonon 1.3, with our own scripts for the force constants", "known_error": "In our test of r²SCAN+rVV10 near 300 K on 14 crystals of layers or chains, and none of molecules, it was typically a factor of 1.4 from the measured value, and mostly too high."}, "notes": ["The conductivity is a mean over directions, for the perfect lattice as it is at 0 K, whether or not that survives to this temperature.", "The force constants were fitted to the forces in 192 randomly displaced supercells, with Born charges found by perturbation theory with r²SCAN.", "Across weak bonds the value is the least sure: in three layered crystals, other random supercells moved it by 11 to 24%, and the ratio of the best direction to the worst by up to 37%.", "The strongest bonds set the cubic forces' share, which says little of a loosely held atom.", "The carriers' medians are weighted by the heat that each mode carries, and that of the free path needn't be the product of the other two. These medians follow whichever modes still carry the heat, so more scattering can raise them.", "The carriers' speed along a direction is only its part that way, and the figures that name no direction are of the mean.", "Branches are counted from the lowest at each wavevector.", "The phonons' mesh has 3,822 wavevectors, and a listed mode's share of the heat is that of all its equivalent wavevectors together. The modes nearest Γ also stand for the longer waves that the mesh misses, so their shares, and those of the lowest frequencies, depend on the mesh. The four-phonon rates are sampled at random, so the lifetime and share of a mode that is scattered mostly that way can be far off.", "Tunnelling between branches is in the conductivity, and is left out of the shares of the heat and of the medians.", "Wavevectors q are in the reciprocal axes of the conventional cell.", "The remaining notes are on the crystal's structure and ground state.", "A crystal with this formula and space group has been made, but this one began from another, predicted structure, and needn't have the same arrangement of atoms.", "The gap in r²SCAN+rVV10 is typically 20 to 30% too narrow, by our tests."], "caution": "Some of these results are doubtful; see the notes after them.", "values": {"conductivity_W_per_m_K": 1.6, "conductivity_by_axis_W_per_m_K": {"a": 2.1, "b": 2.2, "c": 0.97}, "principal_conductivities_W_per_m_K": [0.58, 2.1, 2.2], "isotopically_pure_conductivity_W_per_m_K": 1.6, "conductivity_in_100_nm_grains_W_per_m_K": 1.3, "conductivity_by_axis_within_one_100_nm_grain_W_per_m_K": {"a": 1.7, "b": 1.6, "c": 0.78}, "frequency_below_which_heat_is_carried_in_100_nm_grains_cm-1": {"50%": 39, "90%": 87}, "percent_of_heat_by_the_lowest_three_branches_in_100_nm_grains": 66, "lattice_thermal_diffusivity_mm2_per_s": 1.2, "isochoric_heat_capacity_MJ_per_m3_K": 1.38, "heat_carriers": {"median_free_path_nm": 16, "median_speed_km_per_s": 1.7, "median_lifetime_ps": 9.2, "percent_of_heat_capacity_that_carries_half_the_heat": 1.9}, "heat_carriers_along_the_best_direction": {"median_speed_km_per_s": 1.5, "median_lifetime_ps": 10.0, "percent_of_heat_capacity_that_carries_half_the_heat": 0.94}, "heat_carriers_along_the_worst_direction": {"median_speed_km_per_s": 0.88, "median_lifetime_ps": 8.5, "percent_of_heat_capacity_that_carries_half_the_heat": 0.92}, "frequency_below_which_heat_is_carried_cm-1": {"50%": 32, "90%": 81}, "percent_of_heat_by_frequency_cm-1": {"0 to 20": 27, "20 to 40": 35, "40 to 60": 11, "60 to 80": 16, "80 to 100": 5, "100 to 120": 1, "over 120": 4}, "percent_of_heat_by_branch": {"1": 24, "2": 27, "3": 22, "4": 14, "5": 9, "6": 3, "7 to 12": 2}, "modes_that_carry_the_most_heat": [{"branch": 3, "at": "q = (0, 1/21, 0)", "equivalent_wavevectors": 2, "frequency_cm-1": 13, "speed_km_per_s": 3.3, "lifetime_ps": 130, "percent_of_heat": 2.7}, {"branch": 2, "at": "q = (1/7, 1/21, 0)", "equivalent_wavevectors": 4, "frequency_cm-1": 13, "speed_km_per_s": 2.5, "lifetime_ps": 86, "percent_of_heat": 2.1}, {"branch": 2, "at": "q = (1/7, 1/21, −1/13)", "equivalent_wavevectors": 4, "frequency_cm-1": 13, "speed_km_per_s": 2.1, "lifetime_ps": 88, "percent_of_heat": 1.5}, {"branch": 3, "at": "q = (1/7, 1/21, 0)", "equivalent_wavevectors": 4, "frequency_cm-1": 20, "speed_km_per_s": 3.6, "lifetime_ps": 29, "percent_of_heat": 1.5}, {"branch": 3, "at": "q = (1/7, 0, −1/13)", "equivalent_wavevectors": 2, "frequency_cm-1": 17, "speed_km_per_s": 3.6, "lifetime_ps": 41, "percent_of_heat": 1.2}, {"branch": 3, "at": "q = (1/7, 1/21, −1/13)", "equivalent_wavevectors": 4, "frequency_cm-1": 20, "speed_km_per_s": 3.1, "lifetime_ps": 32, "percent_of_heat": 1.2}, {"branch": 3, "at": "q = (1/7, 0, 0)", "equivalent_wavevectors": 2, "frequency_cm-1": 19, "speed_km_per_s": 3.9, "lifetime_ps": 32, "percent_of_heat": 1.2}, {"branch": 3, "at": "q = (0, 1/21, 1/13)", "equivalent_wavevectors": 4, "frequency_cm-1": 15, "speed_km_per_s": 2.8, "lifetime_ps": 27, "percent_of_heat": 0.8}], "heat_capacity_weighted_anharmonic_linewidth_percent_of_frequency": 5.7, "cubic_forces_at_classical_thermal_displacements_percent_of_harmonic": 27, "four_phonon_percent_of_heat_carrying_phonons_scattering": 23, "tunnelling_percent_of_conductivity": 6}, "structure": {"cell": {"a": 11.366, "b": 4.035, "c": 6.113, "beta": 121.91}, "sites": [["In", "4i", 0.1393, 0, 0.0792], ["Se", "4i", 0.1883, 0, 0.6856]], "relaxed_in": "r²SCAN+rVV10", "starting_structure": "a calculated one from the Alexandria database"}, "ground_state": {"method": "r²SCAN+rVV10", "program": "dft", "energy_above_hull_meV_per_atom": 36, "magnetic_order": "none"}, "notes_on_the_results": {"notes": ["The direction of the lowest principal value lies 2° from the normal to a and b.", "The conductivity would be 33% higher without four-phonon scattering, and 3% lower in the relaxation-time approximation.", "Our own correction for the longest sound waves, which phono3py's mesh samples poorly, gives 7% of the conductivity.", "The grains' walls are taken to scatter every phonon. The conductivity in grains includes 0.10 W/(m K) of tunnelling, which was calculated again with the walls' scattering added to the modes' widths. The values by axis within one grain include tunnelling.", "Tunnelling isn't calculated again for the mean values without four-phonon scattering and with one isotope of each element, but is held at 0.10 W/(m K).", "By the fitted force constants, the lowest optical mode at Γ is 52 cm⁻¹, with 85% of its kinetic energy on In and 15% on Se; and the lowest mode of the waves that double the cell, at q = (0, 0, 1/2), is 20 cm⁻¹, moving the atoms mostly along b, with 60% of its kinetic energy on In and 40% on Se. Under 40 cm⁻¹ the fit can be off by tens of cm⁻¹, and can hide a weak instability. A mode can be low because its atoms are heavy, so these shares needn't show which atom is held most loosely.", "At 600 K its phonons are strongly damped. Heat then also shifts their frequencies, which is left out, and can change the value by a third or more.", "A separate calculation of its harmonic spectrum, by frozen waves, found no imaginary mode at its own wavevectors.", "The remaining notes are on the crystal's structure and ground state.", "The crystal lies 36 meV per atom above another structure of this formula, one from the Materials Project in space group R3m."]}, "run_times": {"this_property": ["Drawing of randomly displaced supercells: 1 s on 4 vCPUs (AMD EPYC).", "r²SCAN+rVV10 single point, 102 runs: from 6 s (28 atoms, 8 k-points) to 25 s (32 atoms, 3×3×3 k-mesh) on 16 vCPUs, summing to 17 min.", "r²SCAN+rVV10 single point, 94 runs: from 14 s (16 atoms, 12 k-points) to 28 s (28 atoms, 6 k-points) on 4 vCPUs, summing to 30 min.", "r²SCAN DFPT permittivity and Born charges with their ground state (4 atoms, 135 k-points, 1,512-point k-mesh for the density and further k-points of its own for the field's response): 53 s on 16 vCPUs (AMD EPYC).", "phono3py and FourPhonon, phonon Boltzmann transport with three-phonon scattering and randomly sampled four-phonon processes, after a fit of force constants to given forces (4 atoms, 3,822 three-phonon q-points): 8.0 min on 16 vCPUs (AMD EPYC).", "Together these used 8.8 vCPU-hours."]}}